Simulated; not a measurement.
{"formula": "NaCeSe2", "space_group": "R-3m", "property": "Bader charges", "method": {"name": "r²SCAN+rVV10, with Bader's analysis of the density", "program": "our DFT code", "known_error": "In our tests on over 100 crystals, our DFT code's and VASP's mean charges of an element differed by 0.01 e in the median, and by about 0.3 e at most, in perchlorates, where our DFT code's match a calculation with all the electrons."}, "notes": ["A Bader charge is not an oxidation state: in a salt it's usually smaller, and in an alloy it also counts how the atoms share the space.", "Our own script averages the atoms' charges, and gives any maximum of the density on a bond between two like atoms of a non-metal or metalloid to those atoms.", "The remaining notes are on the crystal's structure and ground state.", "r²SCAN leaves the 4f electron of trivalent Ce at the Fermi level, which can make an insulator a metal. A partly filled 4f shell has several states in r²SCAN, and a calculation can end in one that is up to 0.1 eV per atom above the lowest.", "r²SCAN+rVV10 can choose the wrong magnetic order, or give one to a crystal that really has none."], "caution": "The crystal's structure or ground state is in some doubt; see the notes after the results.", "values": {"mean_charges_e": {"Na": 0.86, "Ce": 1.8, "Se": -1.33}, "mean_basin_volumes_Å3": {"Na": 9.8, "Ce": 21.2, "Se": 39.3}}, "structure": {"cell": {"a": 4.301, "c": 20.525}, "sites": [["Na", "3a", 0, 0, 0], ["Ce", "3b", 0, 0, 0.5], ["Se", "6c", 0, 0, 0.2467]], "relaxed_in": "r²SCAN+rVV10", "starting_structure": "a calculated one from the Materials Project"}, "ground_state": {"method": "r²SCAN+rVV10", "program": "our DFT code", "energy_above_hull_meV_per_atom": 0, "magnetic_order": "ferromagnetic", "kind_of_order_is_decided_in_this_method": false}, "notes_on_the_results": {"notes": ["The remaining notes are on the crystal's structure and ground state.", "The magnetic order is undecided, since the lowest states are too close to rank with confidence.", "The gap depends on the order: in r²SCAN+rVV10 and on the same k-points, another state, with opposed spins and no net moment, has a gap that is 0.09 eV wider.", "Beside the open 4f shell of trivalent Ce, the gap in r²SCAN+rVV10 usually opens at the 4f levels, and one of this size was typically a third of HSE06's in our tests."]}, "run_times": {"this_property": ["Our DFT code, r²SCAN+rVV10 single point with Bader charges (4 atoms, 512 k-points, spin-polarised): 38 s on 4 vCPUs (AMD EPYC)."]}}